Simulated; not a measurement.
{"formula": "Co5(TeO3)4Br2", "space_group": "C2/c", "property": "relaxed structure and formation energy", "method": {"name": "r²SCAN+U+rVV10 (U = 2.3 eV on Co)", "program": "dft", "known_error": "On oxides and halides with a U in our tests, it missed measured formation enthalpies by 0.03 eV per atom and volumes by 2% on average. Its competing phases and elements may have used any of our builds. Put on one zero, their energies agreed within 0.13 meV per atom in nine of ten, but about one magnetic run in fifty ended in another state."}, "notes": ["A learned potential took the relaxation's first steps, and DFT finished it. No distortion of lower symmetry was looked for, except any that an order of spins or orbitals brings, so the crystal may be unstable against one.", "The values with spin–orbit coupling rest on a further run, with no atom moved and the spins started along c. All the others leave it out.", "The hull is built from a list of measured and predicted phases of these elements, in the same method. Most of those were relaxed by a learned potential and then loosely by DFT, which in a few left the potential's cell as it was.", "The energies of the metals with a U, and of O₂, F₂ and Cl₂, each have a shift that is fitted to measured formation enthalpies.", "A label such as Co1 counts that element's sites, in the structure's order.", "Our list of phases has no other structure of this formula, so none was compared.", "In our tests on oxides, the gap in r²SCAN with a U missed measured ones by 0.5 eV on average, and was about as often too wide as too narrow.", "r²SCAN+U+rVV10 can choose the wrong magnetic order, or give one to a crystal that really has none."], "caution": "Some of these results are doubtful; see the notes after them.", "values": {"formation_energy_eV_per_atom": -1.175, "energy_above_hull_meV_per_atom": 0, "band_gap_eV": 3.1, "gap_is_direct": true, "least_direct_gap_eV": 3.1, "density_g_per_cm3": 5.39, "volume_Å3_per_atom": 15.49, "magnetic_order": "antiferromagnetic", "kind_of_order_is_decided_in_this_method": false, "net_moment_μB_per_formula_unit": 0.0, "formation_energy_with_spin_orbit_eV_per_atom": -1.165, "band_gap_with_spin_orbit_eV": 3.08, "dimensions_of_bonding": 2, "is_polar": false, "nearest_neighbours_Å": {"Te–O": 1.84, "Co–O": 2.01, "Co–Br": 2.63}, "neighbours": {"Co1 and Co2": "6 O at 2.01 to 2.30 Å", "Co3": "5 O at 2.01 to 2.21 Å and 1 Br at 2.63 Å [CoO₅Br octahedron, angles 71 to 108°]", "Te1 and Te2": "3 O at 1.84 to 1.93 Å [TeO₃ trigonal pyramid]", "Br": "1 Co at 2.63 Å", "O1, O2 and O4": "1 Te at 1.90 to 1.93 Å and 3 Co at 2.01 to 2.30 Å", "O3 and O5": "1 Te at 1.89 to 1.90 Å and 2 Co at 2.01 to 2.08 Å", "O6": "1 Te at 1.84 Å and 1 Co at 2.08 Å (Te–O–Co 129°)"}, "shortest_distances_of_other_pairs_Å": {"Co–Co": 2.83}, "lowest_mixture_of_other_formulas": [{"formula": "Co2Te3O8", "space_group": "C2/c", "share_of_atoms": 0.754, "formation_energy_eV_per_atom": -1.239, "structure_is_from": "the Materials Project"}, {"formula": "CoBr2", "space_group": "P-3m1", "share_of_atoms": 0.13, "formation_energy_eV_per_atom": -0.679, "structure_is_from": "the Materials Project"}, {"formula": "CoO", "space_group": "Fm-3m", "share_of_atoms": 0.116, "formation_energy_eV_per_atom": -1.216, "structure_is_from": "the Materials Project"}], "energy_above_that_mixture_meV_per_atom": -12}, "structure": {"cell": {"a": 20.075, "b": 5.258, "c": 16.299, "beta": 124.04}, "sites": [["Co", "4e", 0, 0.2365, 0.25], ["Co", "8f", 0.0082, 0.2201, 0.618], ["Co", "8f", 0.0872, 0.2196, 0.4721], ["Te", "8f", 0.1249, 0.3118, 0.1395], ["Te", "8f", 0.1451, 0.2889, 0.8767], ["Br", "8f", 0.2407, 0.3168, 0.6019], ["O", "8f", 0.0413, 0.1638, 0.1456], ["O", "8f", 0.0634, 0.4951, 0.3673], ["O", "8f", 0.0698, 0.3919, 0.5686], ["O", "8f", 0.0773, 0.0097, 0.8554], ["O", "8f", 0.0938, 0.1388, 0.021], ["O", "8f", 0.1132, 0.34, 0.7477]], "relaxed_in": "r²SCAN+U+rVV10 (U = 2.3 eV on Co)", "before_relaxation": {"source": "a calculated one from the Materials Project", "space_group": "C2/c", "cell": {"a": 20.809, "b": 5.334, "c": 16.558, "beta": 124.44}, "sites": [["Co", "4e", 0, 0.2363, 0.25], ["Co", "8f", 0.0086, 0.2181, 0.6189], ["Co", "8f", 0.0863, 0.2167, 0.4731], ["Te", "8f", 0.1217, 0.3156, 0.1377], ["Te", "8f", 0.1413, 0.2901, 0.8767], ["Br", "8f", 0.2356, 0.3294, 0.5985], ["O", "8f", 0.0397, 0.1625, 0.1423], ["O", "8f", 0.0615, 0.4931, 0.3672], ["O", "8f", 0.0682, 0.3855, 0.5686], ["O", "8f", 0.0757, 0.009, 0.8552], ["O", "8f", 0.0931, 0.1437, 0.0201], ["O", "8f", 0.1106, 0.3405, 0.748]]}}, "notes_on_the_results": {"notes": ["Through its 6 O, Co1 shares faces with 2 Co, edges with 2 Co, and corners with 2 Co (Co–O–Co 116°) and 6 Te. Through its 6 O, Co2 shares a face with 1 Co, edges with 1 Co and 1 Te, and corners with 3 Co (Co–O–Co 105 to 122°) and 4 Te. Through its 1 Br and 5 O, Co3 shares faces with 2 Co, and corners with 2 Co (Co–O–Co 105 to 122°) and 5 Te. Through its 3 O, Te1 shares corners with 7 Co. Through its 3 O, Te2 shares an edge with 1 Co, and corners with 5 Co.", "The strongest bonds, judged by their lengths, form layers, and the shortest contact between those is Te–Br at 3.26 Å.", "The formation energy is relative to Co's fitted energy, trigonal Te, solid Br₂ and O₂'s fitted energy.", "The relaxed crystal is itself among the listed phases, one from the Materials Project, and the Materials Project or the COD lists a sample in its space group.", "The magnetic order is undecided, since the lowest states are too close to rank with confidence.", "The gap depends on the order: in r²SCAN+U+rVV10 and on the same k-points, another state, with a net moment of 3.0 μB per formula unit, has a gap that is 0.08 eV narrower.", "Occupations of the d shells' natural orbitals, out of 1 for each spin, with U = 2.3 eV on Co: Co1, majority 1.00 × 3, 0.99 × 2 and minority 0.99 × 2, 0.14, 0.08, 0.04; Co2, majority 1.00 × 3, 0.99 × 2 and minority 0.99 × 2, 0.12, 0.10, 0.04; Co3, majority 1.00 × 3, 0.99 × 2 and minority 0.99 × 2, 0.13, 0.10, 0.05.", "The electrons with a U may settle in several states, and this is the lowest that a search found in this cell.", "The band gap is direct, at Γ. The conduction bands are as low at the zone-boundary point k = (1, 0, −0.5), to within 0.01 eV. Here k is in the reciprocal axes of the conventional cell."]}, "run_times": {"relaxation_and_ground_state": ["The learned potential PET-OMat, first guess at the structure, which DFT may not use (46 atoms): 13 s on 4 vCPUs (AMD EPYC).", "r²SCAN+U+rVV10 single point, 82 runs: from 13 s (46 atoms, 24 k-points, light settings) to 75 s (46 atoms, 24 k-points, spin-polarised, light settings) on 16 vCPUs (AMD EPYC), summing to 64 min.", "r²SCAN+U+rVV10 search for the lowest filling of the orbitals, 2 runs (46 atoms, 5 k-points, spin-polarised, light settings): 79 s to 6.4 min each on 16 vCPUs (AMD EPYC).", "r²SCAN+U+rVV10 relaxation, 4 runs (46 atoms, spin-polarised): from 82 s (24 k-points, 9 steps) to 4.0 min (81 k-points, 5 steps) on 16 vCPUs (AMD EPYC), summing to 9.8 min.", "r²SCAN+U+rVV10 single point with band energies, 3 runs (46 atoms, spin-polarised): from 42 s (16 k-points, bands at 9 k-points) to 2.5 min (81 k-points, bands at 12 k-points) on 16 vCPUs (AMD EPYC), summing to 5.7 min.", "r²SCAN+U+rVV10+SOC single point with band energies (46 atoms, 16 k-points, bands at 9 k-points): 2.4 min on 16 vCPUs (AMD EPYC).", "Together these used 24 vCPU-hours."]}}